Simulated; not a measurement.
{"step": "Ru(acac)2(CO)2* → Ru(acac)2(CO)* + CO*", "covered_by": "acac*, 3 in the cell, or 1.9 a nm²", "abbreviations": {"acac": "acetylacetonate, C5H7O2"}, "face": "Ru(0001)", "about": "Part of a network of reactions for the thermal atomic layer deposition of Ru on itself. The slab was cut from the crystal at rev-vdW-DF2's lattice (a = 2.711, c = 4.276 Å), and is 6.4 Å thick, with its lowest 50% of atoms held. In rev-vdW-DF2's tests of this slab with Cl, CO and an adatom, a finer k-mesh than the energies' moved an energy of adsorption by up to 0.01 eV (0.5%), a wider cell (where the site was the same) by 0.01 eV (0.6%), and more held layers by 0.07 eV (3.3%), where the percentages are of those energies' mean size.", "method": "Plane-wave PAW DFT in our DFT code. rev-vdW-DF2 made the structures and vibrations, from starts that learned potentials proposed, and r²SCAN+rVV10, optB88-vdW and RPBE are single points on those structures. optB88-vdW is close kin to rev-vdW-DF2, so their agreement shows little. RPBE has no dispersion, so it binds large fragments too weakly, to the slab and to each other. A star marks what is adsorbed. Energies are electronic, with no zero-point energy unless they say so. PET-MAD ran with D3 dispersion. The slab is Ru100, with its lowest 50 atoms held, in a cell of 1.59 nm² by 27.5 Å, with a dipole correction. Its k-mesh is 2×2 shifted for structures and 3×3 shifted for energies, which are extrapolated from a Gaussian smearing of 0.2 eV. Each energy had a search for lower electronic states. rev-vdW-DF2's also tested for a magnet, and the other methods have spin only where it found one. In a bond or a structure the slab's atoms are marked (s) and the layer's (l), and z is from the slab's highest atom under the layer alone. Atoms count as bonded within 1.22 times the sum of their covalent radii plus 0.1 Å, and hollows of different stacking aren't told apart. Wavenumbers are with the slab held still, so by the reduced mass the stretch of a bond to one of its atoms is too low, by up to about half where that atom is much the lighter. The layer is held still too, so the stretch of a heavy atom's bond to one of its light atoms can be several times too low. The layer's copies are spectators, and whatever the equation names is added to them. Every structure has that same count, which stay whole on the slab but are arranged anew, and its energy is taken against the layer alone, as its own search arranged it, which needn't be the lowest way. What is added can squeeze the spectators into the rest of a small cell, which can cost more than on a wide face at this coverage. Only a metal atom that is added, bare or in a complex, may bond to spectators, and not if one of its ligands is their like. Any other bond to one counts as another species, and so as another step. Whether such a layer would form, or last at a process's temperature, isn't tested here. Each reactant and product is at its lowest found, in a cell of its own with the whole layer. But Ru(acac)2(CO)2* was sought by landing the free molecule, so a lower form may lie behind a barrier. A path may pass through such a form, and the values still count from the given one.", "the_layer_alone_in_rev-vdW-DF2": {"copies_by_their_bonds": {"C to 1 Ru (×2); C to 2 Ru; O to 2 Ru (×2)": 3}}, "search": "The learned potential PET-MAD began 18 scans and 40 guesses with the bonds half made, tried tops in 64 further arrangements of the spectators, and refined the lowest. DFT tried 3 of its lowest paths, and a lower one may exist. Moves between sites, of the spectators too, are taken to be faster than the step.", "known_errors": ["Against 15 barriers of small molecules on Ru, Rh, Ir and NiAl, derived from measurements (three are those of functionals that match molecular beams, one of them RPBE), the mean absolute error was 0.41 eV (46% of the mean size) in rev-vdW-DF2, 0.50 (55%) in r²SCAN+rVV10, 0.35 (39%) in optB88-vdW and 0.16 (18%) in RPBE. On average rev-vdW-DF2 put the 7 from the gas 0.56 eV (77%) too low, the 5 splittings on the surface 0.29 eV (31%) too low and the 3 recombinations 0.28 eV (22%) too high. In rev-vdW-DF2, 29 differences between them of over 0.2 eV (0.87 on average) were 58% off, and 86% had the right sign. So rev-vdW-DF2 missed our pass mark (0.2 eV and 25%, with differences under 50% off and 85% right in sign). RPBE met it. Trends between faces are barely tested. No measured case had a halogen, a precursor or a large ligand, or was on Mo or a silicide.", "In all 26 whole reactions that were checked against tabulated enthalpies (of metal halides, carbonyls and RuO₄), all four methods put the way from the gaseous precursor to the film too far uphill, by a mean 1.6 to 1.9 eV a molecule (47% to 57% of the mean size). Their spread doesn't show this error, and how it's shared among the steps is unknown.", "That check is of clean faces. Among spectators only two values were checked, water's binding among O on Ru and CO's barrier to burning among O on Rh (with 0.44 of a layer, against the measured 0.5), and the mean absolute error was 0.18 eV (20% of the mean size) in rev-vdW-DF2, 0.33 (37%) in r²SCAN+rVV10, 0.18 (21%) in optB88-vdW and 0.27 (30%) in RPBE. These are too few for a pass.", "A lower arrangement may exist. A fragment that is no step's reactant has seldom had such a start.", "Of 161 random states and tops on covered faces, a search twice as long from another seed found one lower by over 0.1 eV for 29 (18%), by 1.12 eV at most, and only a higher one for 25. It found one for 1 of the 2 that had none.", "In 14 random cases with no spin in the narrower cells, VASP's r²SCAN+rVV10 gave the saddles' heights over their two ends within 0.008 eV of this program's on average (1.0% of their mean size), and 0.04 eV at worst."], "outcome": "The top is a saddle that was converged on DFT's forces, with a negative curvature along its mode. DFT relaxations from its two sides gave the structures before and after it. Those could stop at 0.05 eV/Å, so either may be a shelf and no true minimum.", "top_above_the_reactants_eV": {"covered": {"rev-vdW-DF2": 0.58, "r²SCAN+rVV10": 0.84, "optB88-vdW": 0.52, "RPBE": 0.49, "range": "0.35 eV, 58% of their mean size (0.32 eV without RPBE)"}, "clean": {"rev-vdW-DF2": 0.1, "r²SCAN+rVV10": 0.24, "optB88-vdW": 0.02, "RPBE": 0.04}}, "top_above_the_free_molecule_eV": {"covered": {"rev-vdW-DF2": -1.62, "r²SCAN+rVV10": -2.34, "optB88-vdW": -1.86, "RPBE": 2.63, "range": "4.97 eV, 235% of their mean size (0.72 eV without RPBE)", "signs": "differ, but only by RPBE's"}, "clean": {"rev-vdW-DF2": -2.78, "r²SCAN+rVV10": -3.46, "optB88-vdW": -2.74, "RPBE": 0.56}}, "rise_of_the_top_from_the_clean_face_eV": {"rev-vdW-DF2": 1.16, "r²SCAN+rVV10": 1.12, "optB88-vdW": 0.89, "RPBE": 2.07, "range": "1.18 eV, 90% of their mean size (0.27 eV without RPBE)", "signs": "agree"}, "rates": {"about": "By transition-state theory, at kT/h over the highest in free energy of the top and the two sides, with no tunnelling, diffusion or count of equivalent paths. Where two fragments meet, a constant is per site, and is to be multiplied by both coverages. The adsorbate's atoms vibrate harmonically on a rigid slab, with imaginary modes and those under 50 cm⁻¹ raised to that, which understates the entropy of what is loosely bound. They leave out the layer's own vibrations and the entropy of its arrangements. The products apart have no energy here, so no rise to them is counted.", "°C": [200, 300, 400], "forward": {"rev-vdW-DF2_zero_point_change_to_the_top_eV": 0.0, "rev-vdW-DF2_prefactor_over_the_top_at_300_°C_per_s": "2.4e+12", "log10_rate_constant_per_s": {"rev-vdW-DF2": [6.1, 7.2, 8.0], "r²SCAN+rVV10": [3.4, 5.0, 6.1], "optB88-vdW": [6.8, 7.8, 8.5], "RPBE": [7.1, 8.1, 8.7], "range": [3.7, 3.1, 2.6], "range_without_RPBE": [3.4, 2.8, 2.4]}}, "from_the_gas": {"about": "Of an ideal gas that is trapped at every collision, and then either leaves or takes this step, on 15 sites a nm². It assumes a free way to where the path begins, which may be a ready hole in the layer, so the real chance may be orders of magnitude lower.", "collisions_per_site_and_s_at_10_Pa": [4300.0, 3900.0, 3600.0], "log10_chance_per_collision_if_the_way_in_is_free": {"rev-vdW-DF2": [0.0, 0.0, 0.0], "r²SCAN+rVV10": [0.0, 0.0, 0.0], "optB88-vdW": [0.0, 0.0, 0.0], "RPBE": [-37.8, -32.9, -29.4], "range": [37.8, 32.9, 29.4], "range_without_RPBE": [0.0, 0.0, 0.0]}}}, "in_rev-vdW-DF2": {"apart": {"Ru(acac)2(CO)2*": "Ru to 1 Ru; C to 1 Ru (×2); O to 1 Ru (×3); C to 3 Ru"}, "along_the_path": {"before": {"eV_against_the_top_on_the_structures_mesh": -0.5, "parting_Ru1–C32_Å": 2.17, "bonded": "Ru to 1 Ru; C to 1 Ru (×3); O to 1 Ru (×3); C to 3 Ru"}, "top": {"eV_against_the_top_on_the_structures_mesh": 0.0, "parting_Ru1–C32_Å": 3.21, "bonded": "Ru to 2 Ru; C to 1 Ru (×3); O to 1 Ru (×2); C to 2 Ru"}, "after": {"eV_against_the_top_on_the_structures_mesh": -0.66, "parting_Ru1–C32_Å": 3.7, "bonded": "Ru to 2 Ru; C to 1 Ru (×4); O to 1 Ru (×2)"}}, "at_the_top": {"bonds_to_the_slab_Å": {"Ru1–Ru(s)": [2.79, 2.94], "C6–Ru(s)": [2.37], "O7–Ru(s)": [2.09], "C8–Ru(s)": [2.19], "C10–Ru(s)": [2.28], "O15–Ru(s)": [2.09], "C32–Ru(s)": [2.0, 2.09]}, "own_bonds_Å": {"C2–C6": 1.51, "Ru1–O7": 2.07, "C6–O7": 1.37, "C6–C8": 1.42, "C8–C10": 1.48, "C10–C11": 1.52, "Ru1–O15": 2.07, "C10–O15": 1.4, "C16–C20": 1.51, "Ru1–O21": 2.08, "C20–O21": 1.28, "C20–C22": 1.4, "C22–C24": 1.41, "C24–C25": 1.51, "Ru1–O29": 2.06, "C24–O29": 1.27, "Ru1–C30": 1.85, "C30–O31": 1.17, "C32–O33": 1.2}, "bader_charge_e": -1.28, "bader_charges_e": {"Ru1": 1.12, "C2": -0.02, "C6": 0.46, "O7": -1.04, "C8": -0.13, "C10": 0.39, "C11": 0.02, "O15": -1.03, "C16": 0.02, "C20": 0.74, "O21": -1.08, "C22": -0.06, "C24": 0.78, "C25": 0.01, "O29": -1.07, "C30": 0.86, "O31": -1.15, "C32": 0.62, "O33": -1.1}, "work_function_eV": {"the_layer_alone": 4.08, "with_it": 3.46}, "wavenumbers_cm-1": "41 49 65 72 81 92 94 98 116 129 133 158 160 166 169 174 199 215 219 223 239 252 266 282 283 295 301 311 340 353 398 418 426 435 437 448 480 513 529 538 540 570 578 593 643 650 666 764 812 846 893 926 932 941 994 999 1002 1005 1008 1015 1016 1052 1136 1181 1185 1252 1277 1332 1341 1344 1353 1378 1400 1410 1414 1420 1421 1430 1434 1449 1453 1508 1548 1670 1888 2629 2913 2919 2943 2944 3003 3009 3045 3046 3051 3063 3075 3105 3111", "to_the_nearest_spectators_Å": ["H12–H(l) 2.00", "H4–O(l) 2.05", "H12–O(l) 2.28"], "structure_Å": "Ru1 0.00 0.00 2.47; C2 1.43 3.89 2.58; H3 0.94 3.81 3.57; H4 2.41 4.37 2.68; H5 0.73 4.56 2.00; C6 1.50 2.50 2.01; O7 0.24 1.97 1.91; C8 2.74 1.80 2.04; H9 3.56 2.42 2.41; C10 3.05 0.36 2.01; C11 3.91 -0.08 3.19; H12 4.30 -1.09 3.07; H13 3.28 -0.03 4.10; H14 4.76 0.60 3.31; O15 1.93 -0.46 1.88; C16 1.14 1.20 6.51; H17 0.38 1.98 6.62; H18 2.09 1.70 6.27; H19 1.25 0.66 7.46; C20 0.77 0.28 5.37; O21 0.65 0.88 4.24; C22 0.61 -1.09 5.59; H23 0.75 -1.44 6.61; C24 0.38 -2.06 4.60; C25 0.31 -3.51 5.01; H26 -0.75 -3.80 5.06; H27 0.79 -4.14 4.24; H28 0.78 -3.68 5.99; O29 0.18 -1.85 3.36; C30 -1.77 0.27 2.94; O31 -2.82 0.47 3.41; C32 -1.76 -2.49 1.46; O33 -2.08 -2.61 2.60; Ru(s) -1.56 -0.21 -0.01; Ru(s) 1.15 -0.30 -0.05; Ru(s) 2.51 2.16 -0.11; Ru(s) -0.20 2.12 -0.13; Ru(s) 3.83 -0.17 -0.06; Ru(s) -2.96 -2.57 -0.14; Ru(s) -0.25 -2.57 0.01; H(l) 4.30 -3.05 2.73; O(l) 4.30 4.33 1.90; O(l) 6.03 -1.53 1.66"}}, "notes": ["The two faces' tops are bound in unlike ways, so their difference includes a change of path.", "In RPBE the reactant lies above the free molecule at this structure, so barriers and rates from that state mean little there."], "doubts": ["The barrier to getting through the layer from the gas has no estimate here, and may be what limits this step.", "Some of these results are doubtful; see the notes after them."], "notes_on_the_results": {"doubts": ["On a rigid slab the saddle has no imaginary mode, so its lowest one is left out of the rates."]}, "run_times": ["a search for a fragment's layers with the learned potential PET-MAD (226 atoms): 8,138 s on 16 vCPUs (AMD EPYC).", "anneals by molecular dynamics, and relaxations with a learned potential, and not DFT (142 atoms): 126 s on one shared H100.", "relaxations with a learned potential, and not DFT (142 atoms): 2 s on one shared H100.", "rev-vdW-DF2 relaxation of a slab in our DFT code, 4 runs (142 atoms): 191 to 346 s each on 16 vCPUs (AMD EPYC, Intel Xeon).", "rev-vdW-DF2 single point on a slab in our DFT code, with a search for lower electronic states, 2 runs (142 atoms): 273 to 862 s each on 16 vCPUs (AMD EPYC, Intel Xeon).", "a search for a fragment's poses with the learned potential PET-MAD (133 atoms): 1,183 s on 16 vCPUs (AMD EPYC).", "a search for a step's saddles with the learned potential PET-MAD, 2 runs (133 to 175 atoms): 1,164 to 2,886 s each on 16 vCPUs (AMD EPYC).", "a search for a fragment's poses among spectators with the learned potential PET-MAD (175 atoms): 3,393 s on 16 vCPUs (Intel Xeon).", "rev-vdW-DF2 search for a saddle and its ends in our DFT code, with the learned potential PET-MAD choosing the steps (175 atoms): 3,422 s on 16 vCPUs (AMD EPYC).", "r²SCAN+rVV10 single point on a slab in our DFT code, with a search for lower electronic states, 2 runs (142 to 175 atoms): 477 to 890 s each on 16 vCPUs (AMD EPYC, Intel Xeon).", "optB88-vdW single point on a slab in our DFT code, with a search for lower electronic states, 2 runs (142 to 175 atoms): 202 to 211 s each on 16 vCPUs (AMD EPYC).", "RPBE single point on a slab in our DFT code, with a search for lower electronic states, 2 runs (142 to 175 atoms): 104 to 162 s each on 16 vCPUs (AMD EPYC).", "a run of our DFT code that needed more memory (175 atoms): 392 s on 16 vCPUs (AMD EPYC).", "rev-vdW-DF2 single point on a slab in our DFT code, with a search for lower electronic states (175 atoms): 527 s on 32 vCPUs (AMD EPYC).", "rev-vdW-DF2 force constants of an adsorbate by finite differences in our DFT code, 6 runs (175 atoms): 2,065 to 5,532 s each on 16 vCPUs (AMD EPYC, Intel Xeon)."]}